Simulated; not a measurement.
{"formula": "SrPd2Sb", "space_group": "Pnma", "property": "Mössbauer parameters", "of": {"nucleus": "121Sb"}, "method": {"name": "r²SCAN", "program": "dft", "known_error": "In our tests its isomer shifts missed 16 measured ones by 0.5 mm/s on average, and its quadrupole couplings missed 83 measured ones of various elements, three of them Sb's, by 10% in the median."}, "notes": ["The parameters are for atoms at rest. Velocities are for the γ ray of 37.13 keV. The coupling is eQVzz, for the ground level's tabulated quadrupole moment Q of −543 mb (Stone, IAEA, INDC(NDS)-0833, 2021).", "The isomer shift is against InSb, from the density at the nucleus by a straight line that is fitted to the measured shifts of 16 sites. In our tests that line put InSb itself at +0.47 mm/s, and not at zero. How well it ranks similar crystals hasn't been tested.", "Spin–orbit coupling is left out, which can move the gradients at and beside Sb. In our tests it moved some heavy elements' by next to nothing, and Bi's in Bi₂Se₃ by over half."], "caution": "The crystal's structure or ground state is in some doubt; see the notes after the results.", "structure": {"cell": {"a": 7.846, "b": 7.137, "c": 6.443}, "sites": [["Sr", "4c", 0.0189, 0.25, 0.1588], ["Pd", "8d", 0.1681, 0.0532, 0.5758], ["Sb", "4c", 0.3669, 0.25, 0.838]], "relaxed_in": "r²SCAN", "starting_structure": "a calculated one from the Alexandria database"}, "values": {"sites": {"Sb": {"isomer_shift_mm_per_s": 1.98, "quadrupole_coupling_mm_per_s": -6.44, "Vzz_1e21_V_per_m2": 14.7, "asymmetry": 0.4, "Vzz_axis": "along a"}}}, "ground_state": {"method": "r²SCAN", "program": "dft", "energy_above_hull_meV_per_atom": 13, "magnetic_order": "none"}, "notes_on_the_results": {"notes": ["By Löwdin's projections, Sb's valence shell holds 1.46 s and 3.60 p electrons, of which the p orbital along the axis of Vzz holds 1.11 electrons, and the two across it 1.24 each on average. These counts move charge from anions to cations, so they compare only between sites with like neighbours, and to about 0.03 electron. In our tests an imbalance of under 0.2 electron followed the gradient poorly. In a few test crystals an s electron was worth about −19 mm/s of shift, and a p electron +1.", "The remaining notes are on the crystal's structure and ground state.", "The crystal lies 13 meV per atom above another structure of this formula, one built by analogy with a form of SrPd₂Ge, in space group Pna2_1."]}, "run_times": {"this_property": ["r²SCAN single point with electric field gradients, 2 runs (16 atoms): 14 s (240 k-points) and 26 s (504 k-points) on 16 vCPUs (AMD EPYC).", "r²SCAN single point (16 atoms, 240 k-points): 24 s on 16 vCPUs (AMD EPYC).", "Together these used 17 vCPU-minutes."]}}